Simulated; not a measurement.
{"formula": "Mg2NiSn", "space_group": "P6_3/mmc", "property": "relaxed structure and formation energy", "method": {"name": "r²SCAN", "program": "dft", "known_error": "On alloys and other crystals with few anions or none in our tests, it missed measured formation enthalpies by 0.05 eV per atom and volumes by 1.5% on average. Its competing phases and elements may have used any of our builds. Put on one zero, their energies agreed within 0.13 meV per atom in nine of ten, but about one magnetic run in fifty ended in another state."}, "notes": ["A learned potential took the relaxation's first steps, and DFT finished it. No distortion of lower symmetry was looked for, except any that an order of spins or orbitals brings, so the crystal may be unstable against one.", "The values with spin–orbit coupling rest on a further run, with no atom moved. All the others leave it out.", "The hull is built from a list of measured and predicted phases of these elements, in the same method. Most of those were relaxed by a learned potential and then loosely by DFT, which in a few left the potential's cell as it was.", "In our tests the cohesive energies of 22 transition metals missed by 0.4 eV per atom on average, and a compound carries its elements' errors in proportion.", "The states at the Fermi level are averaged over about 0.1 eV.", "The formation energy is relative to hcp Mg, ferromagnetic fcc Ni and grey Sn.", "Our list of phases has no other structure of this formula, so none was compared.", "r²SCAN puts grey tin, the reference for Sn, about 0.1 eV per atom too far below white tin, the metal (against the real difference in Mehl et al., arXiv:2010.07168). So a metal's formation energy can be about 0.1 eV too high for each Sn atom, as our fit to measured intermetallics also finds, with a wide scatter. That changes its energy above the hull only where elemental Sn is a competing phase."], "structure": {"cell": {"a": 4.455, "c": 8.44}, "sites": [["Mg", "4f", "1/3", "2/3", 0.5765], ["Ni", "2c", "1/3", "2/3", 0.25], ["Sn", "2b", 0, 0, 0.25]], "relaxed_in": "r²SCAN", "before_relaxation": {"source": "a calculated one from the Alexandria database", "space_group": "P6_3/mmc", "cell": {"a": 4.496, "c": 8.498}, "sites": [["Mg", "4f", "1/3", "2/3", 0.5749], ["Ni", "2c", "1/3", "2/3", 0.25], ["Sn", "2b", 0, 0, 0.25]]}}, "values": {"formation_energy_eV_per_atom": -0.216, "energy_above_hull_meV_per_atom": 31, "cohesive_energy_eV_per_atom": 3.05, "band_gap_eV": 0.0, "states_at_fermi_level_per_eV_per_atom": 0.28, "unenhanced_sommerfeld_coefficient_mJ_per_K2_per_mol_of_atoms": 0.65, "density_g_per_cm3": 5.17, "volume_Å3_per_atom": 18.13, "magnetic_order": "none", "formation_energy_with_spin_orbit_eV_per_atom": -0.216, "band_gap_with_spin_orbit_eV": 0.0, "states_at_fermi_level_with_spin_orbit_per_eV_per_atom": 0.28, "dimensions_of_bonding": 3, "is_polar": false, "nearest_neighbours_Å": {"Ni–Sn": 2.57, "Mg–Ni": 2.76}, "neighbours": {"Mg": "4 Ni (1 at 2.76 and 3 at 2.96 Å), 4 Mg (3 at 2.88 and 1 at 2.93 Å) and 3 Sn at 2.96 Å", "Ni": "3 Sn at 2.57 Å and 8 Mg (2 at 2.76 and 6 at 2.96 Å)", "Sn": "3 Ni at 2.57 Å and 6 Mg at 2.96 Å"}, "lowest_mixture_of_other_formulas": [{"formula": "Mg3Ni2Sn", "space_group": "Fd-3m", "share_of_atoms": 0.429, "formation_energy_eV_per_atom": -0.219, "structure_is_by_analogy": true}, {"formula": "Mg2Sn", "space_group": "Fm-3m", "share_of_atoms": 0.321, "formation_energy_eV_per_atom": -0.26, "structure_is_from": "the Materials Project"}, {"formula": "Mg2Ni3Sn2", "space_group": "R3m", "share_of_atoms": 0.25, "formation_energy_eV_per_atom": -0.277, "structure_is_from": "OQMD"}], "energy_above_that_mixture_meV_per_atom": 31}, "notes_on_the_results": {"notes": ["The relaxed crystal is itself among the listed phases, one from Alexandria.", "No lower state came from starting with parallel spins."]}, "run_times": {"relaxation_and_ground_state": ["The learned potential PET-OMat, first guess at the structure, which DFT may not use (8 atoms): 11 s on 4 vCPUs (AMD EPYC).", "r²SCAN single point, 5 runs (8 atoms): from 7 s (320 k-points, light settings) to 12 s (320 k-points, spin-polarised, light settings) on 4 vCPUs (AMD EPYC), summing to 46 s.", "r²SCAN relaxation (8 atoms, 405 k-points, 6 steps): 19 s on 4 vCPUs (AMD EPYC).", "r²SCAN single point with band energies (8 atoms, 405 k-points, bands at 147 k-points): 17 s on 4 vCPUs (AMD EPYC).", "r²SCAN single point with density of states (8 atoms, 196 k-points, 1,568-point k-mesh for the density of states): 10 s on 4 vCPUs (AMD EPYC).", "r²SCAN+SOC single point with density of states (8 atoms, 196 k-points, 1,568-point k-mesh for the density of states): 17 s on 16 vCPUs (AMD EPYC).", "Together these used 11 vCPU-minutes."]}}